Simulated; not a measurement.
{"material": "amorphous SiO₂/largely crystalline HfO₂ with an oxide layer of 75% Ba and 25% Sr", "family": "dipole layers between amorphous silica and largely crystalline hafnia", "design": {"dopant": "Sr", "codopant": "Ba", "share": 75}, "added_cations_1e14_per_cm2": {"Ba": 5.44, "Sr": 1.81}, "method": "Learned potentials made this structure. NEP89 quenched the two films, and PET-MAD relaxed them, and then, with every mass set to 25 u, melted the middle of the stack at 5000 K, held it at 3200 K for 4.5 ps, cooled it to 1400 K in 9 ps and then to 100 K, and relaxed it. r²SCAN at 500 eV (PAW, Γ point, dipole correction) then relaxed it for up to 12 steps, towards 0.12 eV/Å. Atoms tagged 0 stayed where the potentials put them, and those tagged 2 moved as one body. The undoped stacks' and crystalline oxides' values were calculated beforehand in the DFT code, with the same PAW files. A threshold shift is the vacuum step of a blank, which is the same stack with a layer of HfO₂, less this stack's.", "check_against_measurements": "This method missed its check: for six elements, differences between mean shifts were 0.32 V off, where 0.25 was allowed and predicting no change gives 0.44. That supports a large change's direction, and not its size. The other quantities are unchecked. No measured shift was compared for Ba. Measured with Sr alone, in other stacks: the most negative of five caps of unknown dose (Kirsch et al., Applied Physics Letters, 2008), whose shifts were 0.25 to 0.6 V in size (Sivasubramani et al., VLSI Symposium 2007).", "limits": "There is no silicon channel, gate metal or fixed charge, and the layer was put at the interface by hand. The potentials have no explicit long-range electrostatics. PET-MAD's energies favour large dipoles more than r²SCAN's do, so it probably exaggerates differences between layers. The slab's free faces can set its gap. The melt's height is fixed by an assumed volume for each oxide, which the added thickness mostly repeats.", "note": "This is one small glass. Its step scatters from glass to glass by 0.6 to 1.2 V, depending on the layer, so only the mean of many is a prediction. A state's shares are as the DFT code divides it among the atoms, and another division would give other shares.", "zero_of_the_shifts": "The blank only adds HfO₂ to HfO₂, which should shift nothing, yet its vacuum step lies 0.26 ± 0.05 V from that of the stack with no layer, for an unknown cause. So the zero of these shifts is unsure by about that much, and those from the blank were mostly more negative than the measured ones.", "threshold_shift_of_all_cells_V": {"mean": -1.369, "standard_error": 0.078, "cells": 128, "mean_from_the_stack_with_no_layer": -1.104}, "r2SCAN": {"vacuum_step_hafnia_less_silica_eV": -0.113, "slab_gap_eV": 4.02, "highest_filled_state_shares": {"Si": 0.03, "O": 0.95, "Hf": 0.01, "Sr": 0.0, "Ba": 0.02}, "lowest_empty_state_shares": {"Si": 0.21, "O": 0.7, "Hf": 0.01, "Sr": 0.03, "Ba": 0.06}, "threshold_shift_V": -1.306, "largest_force_left_eV_per_angstrom": 0.041, "dopants": {"Ba": {"effective_coordination_number": 5.02, "oxygen_bond_angstrom": 2.673, "share_of_its_oxygens_on_Si": 0.65, "share_of_its_oxygens_on_Hf": 0.5}, "Sr": {"effective_coordination_number": 6.02, "oxygen_bond_angstrom": 2.556, "share_of_its_oxygens_on_Si": 1.0, "share_of_its_oxygens_on_Hf": 0.0}}, "Si_O_Si_bridges": 40, "oxygens_on_one_Si": 16, "O_O_bonds": 0}, "structure_from_the_learned_potentials": {"cell_angstrom": [10.5, 10.5, 30.0], "elements": "Si O O Si Si Si Si O O Si Si O Si O O O O O O Si O O Si O O O O Si O Si O Si O O O O O O Si O O O Si O Si O Si Si O Si O Si Si O O Si O O O O O O O Si O Si O O O O O O O O O Hf Hf Hf O O O Hf O Hf O Hf O Hf Hf Hf O O O Hf O O Hf Hf O O Hf Hf O O O Hf O O Hf O O Hf O O O O O Hf Hf O O Hf O O Hf O O Hf Hf O O O O O O O O O O O Hf O O O O Sr O O Ba Ba Ba Ba O Ba Sr Ba O O O O", "tags": "0001100000110101011101100110010111110111010011111000110111100100101010101212122222122221221121121121212111221112112121221122122221112112112111221111111111111111", "positions_angstrom": [[0.76, 0.581, 6.135], [4.452, 4.374, 8.301], [8.65, 3.185, 7.024], [3.427, 6.763, 17.544], [9.68, 5.636, 10.302], [4.683, 7.5, 6.834], [5.706, 1.906, 6.227], [0.191, 9.733, 6.841], [2.17, 0.05, 5.482], [8.631, 1.666, 6.435], [6.871, 6.611, 10.921], [4.307, 8.052, 10.741], [9.533, 9.768, 7.984], [9.478, 6.308, 13.778], [4.379, 6.017, 6.221], [0.239, 5.365, 11.51], [1.183, 1.844, 7.06], [2.772, 1.4, 11.952], [8.31, 5.82, 11.136], [9.286, 1.213, 13.204], [5.341, 3.475, 5.963], [5.618, 10.035, 9.538], [6.142, 0.773, 12.926], [3.704, 10.429, 7.737], [3.813, 7.754, 8.19], [9.487, 0.78, 14.732], [10.145, 6.94, 9.471], [9.352, 4.511, 7.628], [2.787, 3.875, 6.324], [0.198, 6.616, 12.794], [4.206, 8.718, 5.844], [6.553, 3.69, 16.101], [10.197, 9.633, 9.496], [5.369, 10.034, 12.178], [5.428, 3.944, 14.943], [9.259, 2.763, 12.745], [7.197, 1.58, 5.684], [6.899, 8.237, 11.151], [3.301, 4.352, 9.456], [5.885, 5.862, 11.901], [8.646, 0.603, 7.677], [3.595, 3.718, 10.939], [1.56, 3.396, 7.271], [2.054, 3.38, 8.817], [3.232, 7.484, 9.662], [1.647, 6.679, 13.424], [0.282, 8.275, 10.23], [4.034, 2.165, 11.312], [1.868, 8.294, 9.915], [7.62, 7.162, 7.983], [9.89, 1.242, 5.442], [4.726, 0.668, 8.767], [5.555, 9.106, 10.883], [2.124, 7.025, 18.595], [8.622, 8.436, 7.98], [1.793, 1.23, 13.29], [6.852, 6.581, 9.286], [3.986, 1.551, 9.83], [7.781, 0.644, 12.668], [9.582, 4.357, 9.224], [0.354, 4.46, 6.992], [2.448, 0.239, 14.328], [4.675, 0.869, 5.507], [4.265, 4.461, 6.676], [0.326, 0.771, 12.544], [3.661, 10.243, 6.112], [2.9, 5.884, 9.791], [8.454, 5.859, 7.399], [10.46, 7.986, 11.792], [5.608, 1.663, 7.844], [5.755, 0.88, 14.445], [6.298, 7.531, 7.096], [10.083, 1.539, 20.849], [6.487, 1.579, 24.556], [7.577, 8.705, 20.485], [5.049, 1.578, 23.03], [6.093, 1.721, 19.279], [10.304, 5.073, 23.026], [6.161, 10.327, 22.744], [8.932, 5.072, 24.494], [3.635, 6.833, 22.551], [10.299, 1.577, 23.027], [2.167, 5.214, 20.514], [5.046, 8.579, 23.036], [3.633, 10.331, 22.548], [7.634, 10.326, 24.128], [8.893, 3.318, 22.543], [3.412, 6.867, 20.499], [7.637, 6.826, 24.129], [7.637, 3.323, 24.126], [10.038, 8.626, 20.954], [9.992, 7.037, 18.928], [3.675, 8.583, 24.508], [0.65, 4.955, 18.932], [7.064, 3.655, 19.483], [8.887, 6.828, 22.544], [3.514, 10.291, 20.373], [8.703, 10.413, 20.365], [1.235, 8.578, 24.555], [9.716, 5.065, 20.734], [2.384, 6.828, 24.133], [8.768, 3.18, 20.429], [6.17, 3.326, 22.735], [7.364, 0.113, 18.777], [10.105, 10.215, 18.859], [3.259, 3.361, 20.392], [0.92, 3.325, 22.735], [6.492, 5.074, 24.556], [0.939, 1.476, 18.888], [7.535, 1.559, 20.758], [4.887, 10.397, 18.863], [2.386, 3.325, 24.13], [1.285, 1.377, 16.98], [2.238, 8.523, 20.819], [0.913, 6.827, 22.742], [4.797, 8.565, 20.885], [0.911, 10.329, 22.742], [8.674, 6.957, 20.438], [2.382, 10.329, 24.132], [8.927, 8.578, 24.499], [1.914, 3.357, 18.837], [6.201, 8.707, 18.974], [3.677, 1.578, 24.505], [3.642, 3.324, 22.547], [5.643, 5.052, 18.81], [6.162, 6.828, 22.745], [1.24, 5.075, 24.556], [10.298, 8.578, 23.028], [5.053, 5.075, 23.032], [3.294, 7.586, 16.204], [6.574, 5.029, 17.055], [7.056, 6.443, 19.446], [8.883, 10.328, 22.542], [4.737, 5.168, 20.792], [4.82, 1.534, 20.912], [6.487, 8.577, 24.558], [2.332, 1.505, 20.461], [3.852, 5.217, 17.51], [1.234, 1.581, 24.557], [6.274, 2.347, 17.053], [0.84, 8.601, 19.393], [9.928, 3.154, 18.791], [3.681, 5.076, 24.5], [8.927, 1.572, 24.501], [4.605, 7.202, 18.705], [7.45, 4.303, 13.125], [2.132, 10.066, 18.796], [8.006, 3.716, 15.404], [8.622, 6.436, 16.431], [3.946, 6.115, 13.976], [1.335, 9.402, 15.904], [7.482, 0.136, 16.161], [4.608, 3.182, 18.942], [3.743, 2.122, 16.004], [0.677, 2.969, 11.277], [10.47, 3.224, 15.643], [6.98, 8.351, 17.259], [0.341, 5.276, 17.088], [5.468, 2.092, 12.068], [1.684, 2.763, 13.764]]}, "structure_after_r2SCAN": {"cell_angstrom": [10.5, 10.5, 30.0], "elements": "Si O O Si Si Si Si O O Si Si O Si O O O O O O Si O O Si O O O O Si O Si O Si O O O O O O Si O O O Si O Si O Si Si O Si O Si Si O O Si O O O O O O O Si O Si O O O O O O O O O Hf Hf Hf O O O Hf O Hf O Hf O Hf Hf Hf O O O Hf O O Hf Hf O O Hf Hf O O O Hf O O Hf O O Hf O O O O O Hf Hf O O Hf O O Hf O O Hf Hf O O O O O O O O O O O Hf O O O O Sr O O Ba Ba Ba Ba O Ba Sr Ba O O O O", "tags": "0001100000110101011101100110010111110111010011111000110111100100101010101212122222122221221121121121212111221112112121221122122221112112112111221111111111111111", "positions_angstrom": [[0.76, 0.581, 6.135], [4.452, 4.374, 8.301], [8.65, 3.185, 7.024], [2.982, 7.502, 17.379], [9.61, 5.646, 10.325], [4.683, 7.5, 6.834], [5.706, 1.906, 6.227], [0.191, 9.733, 6.841], [2.17, 0.05, 5.482], [8.631, 1.666, 6.435], [6.829, 6.61, 10.916], [4.251, 8.094, 10.728], [9.533, 9.768, 7.984], [9.505, 6.48, 13.79], [4.379, 6.017, 6.221], [0.186, 5.417, 11.51], [1.183, 1.844, 7.06], [2.679, 1.402, 11.894], [8.236, 5.781, 11.151], [9.19, 1.348, 13.083], [5.341, 3.475, 5.963], [5.619, 10.06, 9.562], [6.08, 0.793, 12.883], [3.704, 10.429, 7.737], [3.813, 7.754, 8.19], [9.418, 0.981, 14.619], [10.054, 6.964, 9.503], [9.352, 4.511, 7.628], [2.787, 3.875, 6.324], [0.218, 6.674, 12.782], [4.206, 8.718, 5.844], [6.212, 4.102, 15.972], [10.176, 9.651, 9.492], [5.32, 10.013, 12.208], [5.085, 4.176, 14.797], [9.108, 2.892, 12.614], [7.197, 1.58, 5.684], [6.862, 8.237, 11.155], [3.291, 4.366, 9.447], [5.772, 5.876, 11.817], [8.646, 0.603, 7.677], [3.579, 3.722, 10.91], [1.56, 3.396, 7.271], [2.054, 3.38, 8.817], [3.202, 7.487, 9.649], [1.682, 6.558, 13.35], [0.26, 8.289, 10.218], [3.939, 2.158, 11.265], [1.824, 8.282, 9.826], [7.62, 7.162, 7.983], [9.89, 1.242, 5.442], [4.726, 0.668, 8.767], [5.52, 9.108, 10.894], [1.672, 7.714, 18.409], [8.622, 8.436, 7.98], [1.629, 1.308, 13.19], [6.852, 6.596, 9.28], [3.922, 1.538, 9.789], [7.701, 0.721, 12.572], [9.582, 4.357, 9.224], [0.354, 4.46, 6.992], [2.234, 0.363, 14.29], [4.675, 0.869, 5.507], [4.265, 4.461, 6.676], [0.186, 0.864, 12.399], [3.661, 10.243, 6.112], [2.865, 5.89, 9.757], [8.454, 5.859, 7.399], [10.519, 8.049, 11.792], [5.608, 1.663, 7.844], [5.71, 1.058, 14.383], [6.298, 7.531, 7.096], [9.611, 2.223, 20.666], [6.0, 2.279, 24.373], [7.114, 9.359, 20.313], [4.562, 2.278, 22.847], [5.626, 2.405, 19.133], [9.818, 5.774, 22.843], [5.674, 11.027, 22.56], [8.445, 5.772, 24.311], [3.148, 7.534, 22.368], [9.812, 2.278, 22.844], [1.698, 5.919, 20.326], [4.56, 9.28, 22.853], [3.146, 11.031, 22.364], [7.147, 11.027, 23.945], [8.406, 4.018, 22.36], [2.958, 7.557, 20.327], [7.15, 7.526, 23.945], [7.151, 4.023, 23.943], [9.563, 9.321, 20.769], [9.54, 7.725, 18.73], [3.189, 9.283, 24.325], [0.182, 5.618, 18.752], [6.603, 4.346, 19.303], [8.4, 7.528, 22.36], [3.036, 10.986, 20.188], [8.238, 11.092, 20.213], [0.748, 9.278, 24.372], [9.248, 5.754, 20.547], [1.897, 7.528, 23.949], [8.3, 3.867, 20.254], [5.683, 4.026, 22.552], [6.865, 0.757, 18.69], [9.612, 10.901, 18.648], [2.809, 4.063, 20.197], [0.434, 4.026, 22.552], [6.006, 5.774, 24.373], [0.48, 2.195, 18.694], [7.072, 2.256, 20.595], [4.388, 11.097, 18.657], [1.899, 4.026, 23.946], [0.87, 2.065, 16.794], [1.767, 9.209, 20.646], [0.426, 7.528, 22.559], [4.331, 9.272, 20.696], [0.424, 11.029, 22.558], [8.211, 7.634, 20.24], [1.895, 11.029, 23.949], [8.441, 9.278, 24.315], [1.466, 4.064, 18.652], [5.748, 9.401, 18.793], [3.19, 2.278, 24.321], [3.156, 4.024, 22.364], [5.209, 5.731, 18.574], [5.675, 7.529, 22.561], [0.754, 5.775, 24.372], [9.811, 9.279, 22.845], [4.566, 5.775, 22.848], [2.872, 8.378, 16.077], [6.175, 5.527, 16.794], [6.624, 7.102, 19.205], [8.397, 11.029, 22.358], [4.276, 5.862, 20.57], [4.326, 2.243, 20.729], [6.001, 9.277, 24.375], [1.864, 2.208, 20.256], [3.476, 5.983, 17.184], [0.748, 2.281, 24.374], [5.904, 2.839, 16.994], [0.37, 9.287, 19.236], [9.468, 3.824, 18.618], [3.194, 5.777, 24.317], [8.44, 2.273, 24.318], [4.155, 7.889, 18.543], [6.95, 4.064, 12.944], [1.649, 10.751, 18.626], [7.67, 3.977, 15.288], [8.223, 7.007, 16.224], [3.888, 6.578, 14.304], [0.784, 10.015, 15.963], [7.457, 0.831, 16.235], [4.154, 3.893, 18.731], [3.504, 2.227, 15.851], [0.606, 3.06, 11.199], [10.29, 3.955, 15.216], [6.579, 9.029, 17.095], [-0.099, 5.906, 16.898], [5.396, 2.079, 11.978], [1.51, 2.858, 13.584]]}, "run_times": ["melt and quench of 2 cells with the learned potential PET-MAD, 64 runs (160 atoms): 3,698 to 8,943 s each on 4 vCPUs (AMD EPYC, Intel Xeon).", "r²SCAN relaxation, 128 runs (160 atoms): 133 to 767 s each on 16 vCPUs (AMD EPYC, Intel Xeon).", "HSE06 single point, 4 runs (160 atoms): 456 to 1,087 s each on 16 vCPUs (AMD EPYC, Intel Xeon)."]}